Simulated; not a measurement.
{"formula": "SiO2", "space_group": "P3_221", "property": "Seebeck coefficient against doping and temperature", "of": {"carriers": "holes"}, "method": {"name": "Boltzmann equation at a constant relaxation time, on r²SCAN's bands with spin–orbit coupling", "program": "The DFT code and BoltzTraP2 26.3.1", "known_error": "In our only tests with gaps over 1 eV in r²SCAN, on three oxides and TiCoSb, whose gaps reach 2.2 eV, it fell short of all 14 measured coefficients, typically by a third."}, "notes": ["BoltzTraP2 interpolated the bands from 113 k-points that symmetry leaves distinct, and misses further points near the edges by about 2 meV.", "Each mass is that of one parabolic band with as many holes and the same conductivity or Seebeck coefficient.", "The values without an axis are for grains of all orientations side by side.", "While one sign of carrier conducts, the coefficient depends on how the relaxation time changes with energy, and not on its length. The second set of values has scattering in proportion to the density of states, which in doped crystals missed measurements by more, nearly always falling short, and sometimes had the wrong sign.", "Doping only moves the Fermi level in the static crystal's bands, which is crude at 10²¹ per cm³. Phonon drag and polarons are left out, and whether the crystal can be so doped or so heated isn't calculated.", "The remaining notes are on the crystal's structure and ground state.", "The gap in r²SCAN is typically 20 to 30% too narrow, by our tests."], "caution": "Some of these results are doubtful; see the notes after them.", "structure": {"cell": {"a": 4.922, "c": 5.417}, "sites": [["Si", "3a", 0.4692, 0, "2/3"], ["O", "6c", 0.1446, 0.7313, 0.5485]], "relaxed_in": "r²SCAN", "starting_structure": "a measured one from the Crystallography Open Database"}, "values": {"net_doping_per_cm3": [1e+18, 1e+19, 1e+20, 1e+21], "seebeck_coefficient_microvolt_per_K": {"300 K": [811, 612, 414, 220], "600 K": [858, 659, 461, 262], "900 K": [882, 684, 486, 286]}, "seebeck_coefficient_with_scattering_by_density_of_states_microvolt_per_K": {"300 K": [757, 559, 363, 190], "600 K": [853, 655, 457, 262], "900 K": [888, 690, 492, 294]}, "seebeck_coefficient_by_axis_microvolt_per_K": {"a": {"300 K": [817, 619, 421, 224], "600 K": [866, 668, 469, 270], "900 K": [896, 697, 499, 300]}, "c": {"300 K": [807, 609, 411, 218], "600 K": [853, 655, 456, 257], "900 K": [875, 676, 478, 278]}}, "conductivity_over_relaxation_time_1e18_per_ohm_m_s": {"300 K": [0.0059, 0.059, 0.58, 5.6], "600 K": [0.0047, 0.047, 0.47, 4.6], "900 K": [0.004, 0.04, 0.4, 3.9]}, "conductivity_over_relaxation_time_by_axis_1e18_per_ohm_m_s": {"a": {"300 K": [0.0029, 0.029, 0.29, 2.9], "600 K": [0.0025, 0.025, 0.25, 2.4], "900 K": [0.0022, 0.022, 0.22, 2.2]}, "c": {"300 K": [0.012, 0.12, 1.2, 11], "600 K": [0.0092, 0.092, 0.92, 8.9], "900 K": [0.0076, 0.076, 0.76, 7.4]}}, "fermi_level_below_the_valence_band_top_eV": {"300 K": [-0.18, -0.12, -0.06, 0.01], "600 K": [-0.41, -0.29, -0.17, -0.05], "900 K": [-0.66, -0.48, -0.3, -0.12]}, "conductivity_mass_in_electron_masses": {"300 K": [4.8, 4.8, 4.8, 5.0], "600 K": [6.0, 6.0, 6.0, 6.1], "900 K": [7.0, 7.0, 7.0, 7.2]}, "seebeck_mass_in_electron_masses": {"300 K": [12, 12, 12, 11], "600 K": [8.4, 8.4, 8.4, 8.0], "900 K": [6.8, 6.8, 6.8, 6.5]}, "highest_power_factor_over_relaxation_time_1e10_W_per_m_K2_s": {"300 K": 27, "600 K": 31, "900 K": 32}, "doping_at_that_power_factor_per_cm3": {"300 K": 1e+21, "600 K": 1e+21, "900 K": 1e+21}, "seebeck_coefficient_at_that_power_factor_microvolt_per_K": {"300 K": 220, "600 K": 262, "900 K": 286}, "gap_of_these_bands_eV": 6.6}, "ground_state": {"method": "r²SCAN", "program": "dft", "energy_above_hull_meV_per_atom": 0, "magnetic_order": "none"}, "notes_on_the_results": {"notes": ["The bands have a gap of 6.60 eV, against a gap of 6.60 eV without spin–orbit coupling.", "Within 0.3 eV of their top, the valence bands have maxima at K (2 valleys), at A (one valley, 0.15 eV lower), at a point near k = (0.27, 0, 0.03) (one valley, 0.23 eV lower) and at A (one valley, 0.28 eV lower). Here k is in the reciprocal axes of the conventional cell. Valleys with a barrier of under 15 meV between them count as one.", "The highest power factor is sought among the dopings of 10¹⁷ to 10²¹ per cm³ that give the coefficient the carriers' own sign, and leave the Fermi level within 0.5 eV of the gap. At 300, 600 and 900 K it is still rising at one of those limits."]}, "run_times": {"this_property": ["r²SCAN+SOC single point with band energies, 2 runs (9 atoms, 5×5×5 k-mesh): 18 s (bands at 94 k-points) and 19 s (bands at 55 k-points) on 16 vCPUs (AMD EPYC).", "r²SCAN+SOC single point with band energies (9 atoms, 5×5×5 k-mesh, bands at 4 k-points): 37 s on 4 vCPUs (Intel Xeon).", "BoltzTraP2, band interpolation and Boltzmann transport (9 atoms, 14 bands, 113 irreducible k-points): 14 s on 4 vCPUs (AMD EPYC).", "BoltzTraP2, band interpolation and search for valleys (9 atoms, 14 bands, 113 irreducible k-points): 5 s on 4 vCPUs (AMD EPYC).", "Together these used 14 vCPU-minutes."]}}